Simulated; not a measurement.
{"step": "Mo(OH)Cl4* + H* → MoCl4* + H2O*", "face": "β-Mo₂N(001)", "about": "Part of a network of reactions for the thermal atomic layer deposition of Mo2N on itself. The slab was cut from the crystal at rev-vdW-DF2's lattice (a = 4.244, c = 7.987 Å), and is 10.3 Å thick, with its lowest 67% of atoms held and Mo and N outermost. In rev-vdW-DF2 it had the lowest surface energy of 12 endings with the film's own formula, of 8 low-index faces that aren't polar, each in its smallest cell. In rev-vdW-DF2's tests of this slab with Cl, CO and an adatom, a finer k-mesh than the energies' moved an energy of adsorption by up to 0.03 eV (1.3%), a wider cell (where the site was the same) by 0.01 eV (0.4%), and more held layers by 0.01 eV (0.6%), where the percentages are of those energies' mean size. In rev-vdW-DF2 3.5% of the bulk crystal's phonon modes are imaginary, down to 125i cm⁻¹, so it may distort, though this slab didn't. By that functional's static energies this ending would take up more N wherever the film is stable, so a lone fragment here binds to a face that would probably be partly covered. Vibrations are taken on a rigid slab, so by the reduced mass the stretch of a bond to one of its N, other than H's, can be a quarter or more too low. The film is taken to be this form of the crystal, though it may grow in another, or be amorphous.", "method": "Plane-wave PAW DFT in our DFT code. rev-vdW-DF2 made the structures and vibrations, from starts that learned potentials proposed, and r²SCAN+rVV10, optB88-vdW and RPBE are single points on those structures. optB88-vdW is close kin to rev-vdW-DF2, so their agreement shows little, and RPBE has no dispersion, so it binds large fragments too weakly. A star marks what is adsorbed. Each fragment is alone in its cell on a clean face, where a film that grows is crowded and rough. Energies are electronic, with no zero-point energy unless they say so. The slab is Mo72N36, with its lowest 72 atoms held, in a cell of 1.08 nm² by 27.5 Å, with a dipole correction. Its k-mesh is 2×2 shifted for structures and 3×3 shifted for energies, which are extrapolated from a Gaussian smearing of 0.2 eV. Each energy had a search for lower electronic states. rev-vdW-DF2's also tested for a magnet, and the other methods have spin only where it found one. Wavenumbers are with the slab held still, so by the reduced mass the stretch of a bond to one of its atoms is too low, by up to about half where that atom is much the lighter. Reactants and products are each at their lowest found, and apart, from runs that aren't among those timed here. For a metal complex that any cycle doses, a whole silane, H2, O2, O3 and N2O, that is only among the forms in which it lands from the gas. Atoms count as bonded within 1.22 times the sum of their covalent radii plus 0.1 Å, and hollows of different stacking aren't told apart.", "search": "The learned potential PET-MAD began 36 scans and 80 guesses with the bonds half made, and refined the lowest. Another learned potential climbed from 32 copies of the lowest tops. DFT tried 1 of the lowest paths, and a lower one may exist. Moves between sites and conformers are taken to be faster than the step. One calculator jumped between all these structures, which is the likely cause of any warning on its trajectory's energy.", "known_errors": ["Against 15 barriers of small molecules on Ru, Rh, Ir and NiAl, derived from measurements (three are those of functionals that match molecular beams, one of them RPBE), the mean absolute error was 0.41 eV (46% of the mean size) in rev-vdW-DF2, 0.50 (55%) in r²SCAN+rVV10, 0.35 (39%) in optB88-vdW and 0.16 (18%) in RPBE. On average rev-vdW-DF2 put the 7 from the gas 0.56 eV (77%) too low, the 5 splittings on the surface 0.29 eV (31%) too low and the 3 recombinations 0.28 eV (22%) too high. In rev-vdW-DF2, 29 differences between them of over 0.2 eV (0.87 on average) were 58% off, and 86% had the right sign. So rev-vdW-DF2 missed our pass mark (0.2 eV and 25%, with differences under 50% off and 85% right in sign). RPBE met it. Trends between faces are barely tested. No measured case had a halogen, a precursor or a large ligand, or was on Mo or a silicide.", "In all 26 whole reactions that were checked against tabulated enthalpies (of metal halides, carbonyls and RuO₄), all four methods put the way from the gaseous precursor to the film too far uphill, by a mean 1.6 to 1.9 eV a molecule (47% to 57% of the mean size). Their spread doesn't show this error, and how it's shared among the steps is unknown.", "A random 162 steps were searched again on PET-MAD alone, about three times as hard and from another seed. In rev-vdW-DF2 its top was over 0.1 eV lower (about 14% of a typical barrier) in 24, and that much higher in 11. Only 10 of the lower ones were converged saddles that lead to the products, and those were at most 0.5 eV lower.", "As a test of the program alone, VASP made r²SCAN+rVV10 single points on the same structures for 1099 steps of smaller fragments without spin. Its barriers differed from our DFT code's by a mean 0.004 eV (0.6% of their mean size), and by at most 0.03."], "outcome": "On the lowest proposed path DFT couldn't converge this step's saddle, so the barrier is only an estimate, which may be too high or too low. The top is no stationary point: DFT relaxed it with its reacting coordinates held where PET-MAD's path was highest, and with springs on any other bond within the adsorbate that was about to part. ", "reaction_energy_eV": {"rev-vdW-DF2": 0.41, "r²SCAN+rVV10": 0.3, "optB88-vdW": 0.23, "RPBE": 0.36, "range": "0.18 eV, 55% of their mean size (0.18 eV without RPBE)", "signs": "agree"}, "in_rev-vdW-DF2": {"apart": {"Mo(OH)Cl4*": "Mo to 4 Mo; Cl to 1 Mo (×3); O to 1 Mo", "H*": "H to 4 Mo", "MoCl4*": "Mo to 1 Mo; Cl to 1 Mo (×4)", "H2O*": "O to 1 Mo"}, "at_the_top": {"bonds_to_the_slab_Å": {"Mo1–Mo(s)": [2.86, 2.94, 3.03, 3.04], "Cl2–Mo(s)": [2.45], "Cl3–Mo(s)": [2.44], "Cl5–Mo(s)": [2.44], "O6–Mo(s)": [2.2, 2.24], "H8–Mo(s)": [1.98, 2.09]}, "own_bonds_Å": {"Mo1–Cl2": 2.43, "Mo1–Cl3": 2.43, "Mo1–Cl4": 2.33, "Mo1–Cl5": 2.43, "O6–H7": 0.99}, "bader_charge_e": -1.74, "bader_charges_e": {"Mo1": 1.05, "Cl2": -0.55, "Cl3": -0.55, "Cl4": -0.53, "Cl5": -0.54, "O6": -1.14, "H7": 0.57, "H8": -0.06}, "work_function_eV": {"clean": 4.15, "with_it": 4.78}, "d_band_centre_of_the_bonded_atoms_when_clean_eV": -0.29, "moment_of_the_cell_μB": 0.98, "largest_move_of_a_slab_atom_Å": 0.23, "wavenumbers_cm-1": "741i 49i 45 62 84 130 137 145 147 154 214 229 233 257 280 284 292 331 396 459 564 678 782 3401"}}, "doubts": ["Some of these results are doubtful; see the notes after them."], "notes_on_the_results": {"doubts": ["Mo(OH)Cl4* has a moment in r²SCAN+rVV10 that differs from rev-vdW-DF2's by over 2 μB, so that energy may include the slab's own magnetism.", "MoCl4* has a moment in r²SCAN+rVV10 that differs from rev-vdW-DF2's by over 2 μB, so that energy may include the slab's own magnetism.", "The top has a moment in r²SCAN+rVV10 that differs from rev-vdW-DF2's by over 2 μB, so that energy may include the slab's own magnetism."]}, "run_times": ["a search for a fragment's poses with the learned potential PET-MAD (115 atoms): 1,332 s on 16 vCPUs (Intel Xeon).", "a search for a step's saddles with the learned potential PET-MAD (116 atoms): 3,582 s on 16 vCPUs (AMD EPYC).", "rev-vdW-DF2 search for a saddle and its ends in our DFT code, with the learned potential PET-MAD choosing the steps (116 atoms): 23,546 s on 16 vCPUs (Intel Xeon).", "rev-vdW-DF2 relaxation of a slab in our DFT code (108 atoms): 56 s on 16 vCPUs (AMD EPYC).", "rev-vdW-DF2 single point on a slab in our DFT code, with a search for lower electronic states, 2 runs (108 atoms): 31 to 1,487 s each on 16 vCPUs (AMD EPYC, Intel Xeon).", "r²SCAN+rVV10 single point on a slab in our DFT code, with a search for lower electronic states (108 atoms): 227 s on 16 vCPUs (AMD EPYC).", "optB88-vdW single point on a slab in our DFT code, with a search for lower electronic states (108 atoms): 95 s on 16 vCPUs (Intel Xeon).", "RPBE single point on a slab in our DFT code, with a search for lower electronic states (108 atoms): 122 s on 16 vCPUs (Intel Xeon).", "searches for saddles and their ends with a learned potential, and not DFT (116 atoms): 24 s on one shared H100.", "rev-vdW-DF2 single point on a slab in our DFT code, with a search for lower electronic states (116 atoms): 309 s on 32 vCPUs (AMD EPYC).", "r²SCAN+rVV10 single point on a slab in our DFT code, with a search for lower electronic states (116 atoms): 529 s on 32 vCPUs (AMD EPYC).", "optB88-vdW single point on a slab in our DFT code, with a search for lower electronic states (116 atoms): 231 s on 32 vCPUs (AMD EPYC).", "RPBE single point on a slab in our DFT code, with a search for lower electronic states (116 atoms): 379 s on 32 vCPUs (AMD EPYC).", "rev-vdW-DF2 force constants of an adsorbate by finite differences in our DFT code, 2 runs (116 atoms): 1,598 to 2,298 s each on 16 vCPUs (Intel Xeon)."]}